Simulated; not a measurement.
{"formula": "Sc2AgAu4Al", "space_group": "R-3m", "property": "orbital make-up of the electronic states", "method": {"name": "r²SCAN, with Löwdin's projections of the states", "program": "our DFT code", "known_error": "In our tests on 61 crystals, our DFT code and VASP agreed within 0.05 eV on a centre and 1 point on a share nine times in ten, but another choice of orbitals often changes a share by 10 to 60% of itself, and typically moves a centre by 0.1 eV, or by 0.3 for an early metal's d and 0.7 for a metal's p."}, "notes": ["Our DFT code projects the states on free atoms' orbitals, made orthogonal by Löwdin's method, and our own script averages over energy, so counts and shares are approximate.", "A shell's centre is the mean energy of the middle 80% of its filled states, over all its element's atoms, and its marks are the means around their 10% and 90% points. Its count includes its share of the bonds, so a formally empty shell has one too.", "Energies are from the Fermi level, and states are counted down to −12 eV, or −17 for Sc 3d and Al 3p. A shell may have gaps between its marks, so its centre is a mean and needn't be a level. Weight in a distant band can pull a mark far out, and the centre too.", "Densities of states are of both spins, and are converged to about 5%, except beside narrow peaks and in dips. Those at the Fermi level are averaged over about 0.1 eV, so beside a steep edge they take in its tail.", "The rest of the states lies in shells that aren't named, such as most elements' outer s, or in no orbital, as between the atoms. Most metals' empty p shells aren't projected on, so their neighbours' counts and shares take in part of that weight.", "The d shell of Sc is wide enough to take in part of the neighbours' states, so its weight in the filled states and at the Fermi level can be too high.", "These states are calculated without spin–orbit coupling, which would split Au 5d."], "structure": {"cell": {"a": 4.653, "c": 22.815}, "sites": [["Sc", "6c", 0, 0, 0.2538], ["Ag", "3a", 0, 0, 0], ["Au", "6c", 0, 0, 0.1306], ["Au", "6c", 0, 0, 0.3821], ["Al", "3b", 0, 0, 0.5]], "relaxed_in": "r²SCAN", "starting_structure": "a calculated one from the Alexandria database"}, "values": {"filled_shells": {"Sc 3d": {"electrons_per_atom": 1.9, "centre_eV": -2.7, "lower_mark_eV": -6.3, "upper_mark_eV": -0.2}, "Ag 4d": {"electrons_per_atom": 9.8, "centre_eV": -4.79, "lower_mark_eV": -6.2, "upper_mark_eV": -3.6}, "Au 5d": {"electrons_per_atom": 9.6, "centre_eV": -5.16, "lower_mark_eV": -6.4, "upper_mark_eV": -3.7}, "Al 3p": {"electrons_per_atom": 2.7, "centre_eV": -3.83, "lower_mark_eV": -7.1, "upper_mark_eV": -0.6}}, "states_at_the_fermi_level_per_eV_per_atom": 0.46, "mean_states_per_eV_per_atom_in_ranges_from_the_fermi_level": {"−1.5 to 0 eV": 0.39, "−0.3 to 0 eV": 0.43, "0 to 0.3 eV": 0.42, "0 to 1.5 eV": 0.41}, "shares_at_the_fermi_level_percent": {"Sc 3d": 50, "Al 3p": 12, "Au 5d": 9, "Ag 4d": 2, "the rest": 28}, "states_at_the_fermi_level_per_eV_per_atom_of_its_element": {"Sc 3d": 0.91, "Ag 4d": 0.056, "Au 5d": 0.081, "Al 3p": 0.43}}, "ground_state": {"method": "r²SCAN", "program": "our DFT code", "energy_above_hull_meV_per_atom": 48, "magnetic_order": "none"}, "notes_on_the_results": {"notes": ["Within 1.5 eV of the Fermi level the density of states, per eV and atom and averaged over about 0.1 eV, is highest (0.52) at +0.50 eV. Within 1.5 eV of the Fermi level it is lowest (0.28) at +0.95 eV."]}, "run_times": {"this_property": ["Our DFT code, r²SCAN single point with density of states (8 atoms, 9×9×9 k-mesh, 17×17×17 k-mesh for the density of states): 27 s on 16 vCPUs (AMD EPYC)."]}}